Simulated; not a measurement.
{"formula": "CsNaSbCl6", "space_group": "P312", "property": "effective masses", "method": {"name": "r²SCAN+rVV10 without spin–orbit coupling or phonons, as the bare bands' conductivity masses, averaged over each edge's carriers at 300 K", "program": "The DFT code and BoltzTraP2 26.3.1"}, "notes": ["A carrier's mass is the harmonic mean over directions.", "The distance to the next band is the least at one k-point, among the states within 0.1 eV of the edge.", "The moments are held in their order, which a real crystal may have lost at 300 K. Another order, even of nearly the same energy, can halve or double a heavy mass.", "Values are capped at 50 mₑ. A heavier mass is only rough, and the interpolation's noise can make it far too light.", "The remaining notes are on the crystal's structure and ground state.", "r²SCAN+rVV10 can choose the wrong magnetic order, or give one to a crystal that really has none."], "caution": "Some of these results are doubtful; see the notes after them.", "values": {"electron_mass_mₑ": 46, "electron_masses_by_direction_mₑ": {"in the ab plane": 34, "along c": "over 50"}, "electron_density_of_states_mass_mₑ": 8.5, "effective_density_of_conduction_states_at_300_K_per_cm3": 6.2e+20, "distance_to_the_next_conduction_band_of_its_spin_eV": 3.5, "hole_mass_mₑ": "over 50", "hole_masses_by_direction_mₑ": {"in the ab plane": "over 50", "along c": "over 50"}, "hole_density_of_states_mass_mₑ": 20, "effective_density_of_valence_states_at_300_K_per_cm3": 2.2e+21, "distance_to_the_next_valence_band_of_its_spin_eV": 1.7}, "structure": {"cell": {"a": 6.897, "c": 7.555}, "sites": [["Cs", "1a", 0, 0, 0], ["Na", "1d", "1/3", "2/3", 0.5], ["Sb", "1f", "2/3", "1/3", 0.5], ["Cl", "6l", 0.3798, 0.0259, 0.6945]], "relaxed_in": "r²SCAN+rVV10", "starting_structure": "a calculated one from the Alexandria database"}, "ground_state": {"method": "r²SCAN+rVV10", "program": "dft", "energy_above_hull_meV_per_atom": 96, "magnetic_order": "antiferromagnetic", "kind_of_order_is_decided_in_this_method": false}, "notes_on_the_results": {"notes": ["Electrons: 34.4 mₑ in the ab plane and 140 along c, with a harmonic mean of 46.0. Their density-of-states mass, with all bands and valleys, is 8.48 mₑ. At the edge's own wavevector, the next band of its spin lies 3.74 eV higher. Among the states within 0.1 eV of the edge, that vertical distance falls to about 3.50 eV.", "Holes: 50 mₑ in the ab plane and 750 along c, with a harmonic mean of 73. Their density-of-states mass, with all bands and valleys, is 19.6 mₑ. At the edge's own wavevector, the next band of its spin lies 1.75 eV lower. Among the states within 0.1 eV of the edge, that vertical distance falls to about 1.70 eV.", "The gap of these bands, 0.42 eV, is well under HSE06's, 0.96, so their edges may be other states than the real ones, or have other shapes.", "The magnetic cell is twice as large as the crystal's primitive cell. That folds the bands, so the next band can be the same one, brought from another wavevector.", "The remaining notes are on the crystal's structure and ground state.", "The magnetic order is undecided, since the lowest states are too close to rank with confidence.", "The gap depends on the order: in r²SCAN+rVV10 and on the same k-points, another state, with a net moment of 1.0 μB per formula unit, has a gap that is 0.16 eV narrower.", "In r²SCAN+rVV10, a gap as narrow as this crystal's is often half the real one, or less.", "By the formula's charges, its Sb has a partly filled s shell, so in the real crystal those ions may split into two valences, and have no moments. In our tests the lowest forms of BaBiO₃, SrBiO₃ and BiO₂ had two Bi sites and no moments."], "on_the_method": {"known_error": "We have no test on magnets or on bands as narrow as its electrons' and holes', whose masses depend strongly on the functional, and whose real carriers often hop as small polarons."}}, "run_times": {"this_property": ["r²SCAN+rVV10 single point with band energies, 4 runs (18 atoms, 75 k-points, spin-polarised): from 21 s (bands at 17 k-points) to 4.5 min (bands at 320 k-points) on 16 vCPUs (Intel Xeon), summing to 8.2 min.", "BoltzTraP2, band interpolation and Boltzmann transport (18 atoms, 4 bands, 17 irreducible k-points): 2 s on 4 vCPUs (Intel Xeon).", "Together these used 2.2 vCPU-hours."]}}